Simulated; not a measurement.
{"formula": "Cu3VS4", "space_group": "P-43m", "property": "relaxed structure and ground state", "method": {"name": "PBE", "program": "VASP 6.6.1", "in_general": "The crystal is relaxed with density functional theory in VASP, a plane-wave PAW code, using PBE, a GGA functional, with spin. DFT starts from a learned potential's guess (PET-MAD or PET-OMat) where that lies near the starting structure, and from the starting structure too where the guess goes far. A few collinear magnetic orders are tried wherever a moment survives, and the relaxation keeps the starting symmetry unless such an order lowers it. All this is at 0 K, for perfectly ordered crystals, without zero-point energy, spin–orbit coupling, a Hubbard U or long-range dispersion forces. VASP gives the energies, forces and stresses, and our own optimiser moves the atoms and the cell, with the stress corrected for the finite cutoff."}, "values": {"volume_Å3_per_atom": 20.07, "density_g_per_cm3": 3.82, "formation_energy_eV_per_atom": -0.616, "band_gap_eV": 1.02, "least_direct_gap_eV": 1.34, "magnetic_order": "none"}, "structure": {"cell": {"a": 5.435}, "sites": [["Cu", "3c", 0, 0.5, 0.5], ["V", "1b", 0.5, 0.5, 0.5], ["S", "4e", 0.2645, 0.2645, 0.2645]], "relaxed_in": "PBE", "starting_structure": "a measured one from the Crystallography Open Database", "before_relaxation": {"space_group": "P-43m", "cell": {"a": 5.391}, "sites": [["Cu", "3c", 0, 0.5, 0.5], ["V", "1b", 0.5, 0.5, 0.5], ["S", "4e", 0.2628, 0.2628, 0.2628]]}}, "measured": ["Measured at an unlisted temperature: a = 5.391 Å (Trojer, American Mineralogist 51, 890, 1966; COD 9000142). The relaxed volume is 2.5% larger. In the measured cell, the relaxed fractional coordinates put every atom within 0.02 Å of its measured place."], "notes_on_the_results": {"notes": ["Relaxed Cu₃VS₄: space group P-43m, 8 atoms in the primitive cell, 20.07 Å³ per atom, 3.82 g/cm³", "Neighbours: Cu has 4 S at 2.31 Å and 2 V at 2.72 Å [CuS₄ tetrahedron, angles 103 to 113°]. V has 4 S at 2.22 Å and 6 Cu at 2.72 Å [VS₄ tetrahedron]. S has 1 V at 2.22 Å and 3 Cu at 2.31 Å. The shortest Cu–Cu distance is 3.84 Å.", "Formation energy: −0.616 eV per atom, from fcc Cu (space group Fm-3m), bcc V (space group Im-3m) and orthorhombic S₈ (space group Fddd).", "Magnetism: no moments survive from a start with parallel spins.", "Band gap (PBE): 1.02 eV, indirect, from R to X. The least direct gap is 1.34 eV, at a point near k = (0.5, 0.5, 0.14). Here k is in the reciprocal axes of the conventional cell."]}, "run_times": {"this_calculation": ["VASP, PBE single point, 2 runs (8 atoms): 19 s (32 k-points, spin-polarised, light settings) and 21 s (128 k-points) on 16 vCPUs.", "The learned potential PET-OMat, finite-difference Hessian to precondition DFT's relaxation (8 atoms): 14 s on 4 vCPUs (AMD EPYC).", "VASP, PBE relaxation (8 atoms, 32 k-points, 3 steps): 26 s on 16 vCPUs (AMD EPYC).", "VASP, PBE single point with band energies (8 atoms, 54 k-points, bands at 70 k-points): 49 s on 16 vCPUs (AMD EPYC).", "Together these used 32 vCPU-minutes."]}}